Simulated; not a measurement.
{"material": "P4/mmm Ba₂Nb₅O₉(001) on Fm-3m DyH₂(111)", "family": "joints between two conductors", "design": {"substrate": "DyH2", "film": "Ba2Nb5O9", "fit": 1}, "method": "One abrupt interface between two stoichiometric slabs in vacuum, at 0 K, with the film strained to the substrate. Indices are on the axes of each space group's standard setting. Each crystal was relaxed beforehand in r²SCAN+rVV10 in VASP. The learned potential PET-MAD ranked its faces and endings, and with D3 chose the arrangement, and but for magnetic metals and some other magnets set the film's thinning and inner displacements and each slab's far face, which DFT holds as they are. r²SCAN+rVV10 in our DFT code (PAW, 480 eV, dipole correction) relaxed up to 6 Å on each side of the interface, and the same atoms of each slab alone, for up to three pairs of endings. The values are those of the pair with the highest work of separation less the cost of its two cuts, which is the potential's less what the bare slabs gain in DFT.", "check_against_measurements": {"summary": "The works were compared with published values for 30 pairs. The 6 pairs of solid elements, whose values rest on estimated surface energies, were 0.27 J/m² off (root mean square), but the 24 of a metal on a carbide, nitride or boride, mostly measured as liquid drops and then raised by 28% (the median by which the solid metals' calculated surface energies exceed their liquids' measured surface tensions), were 1.3 J/m² too high on average, and their differences hardly beat predicting none (1.15 against 1.26 J/m²). The work functions of 41 faces, nearly all of elements, were 0.31 eV off, and 0.11 eV too low on average. Works between other compounds, and the distance, are unchecked. About a fifth of the library was added after this comparison: most of its magnets, ordered alloys and semimetals, every crystal of over 24 atoms, and those with Pr, Nd or a noble gas.", "properties": {"work of separation": {"bar": "missed, with an error in a change of 1.18 J/m², against a bar of 0.45 and 1.44 for predicting no change", "least_change_taken_as_resolved": "1.45 J/m²"}, "contact potential": {"bar": "missed, with an error in a change of 0.41 eV, against a bar of 0.30 and 0.82 for predicting no change", "least_change_taken_as_resolved": "0.45 eV"}}}, "known_limit": "Where our DFT code holds a lanthanide's 4f shell in the core, it uses pslibrary's PAW files with an added f projector. That projector was set by agreement with VASP, so a repeat in VASP isn't wholly independent.", "warnings": ["The 4f electrons of Dy are held in the core, as for a trivalent atom, by pslibrary's PAW files with an added f projector that was set by agreement with VASP.", "Nothing tests how far the two crystals would react in time, or whether this interface could be grown. Other faces, endings or oxygen contents can give very different values."], "caution": "Some of these results are doubtful; see the notes after them.", "substrate": {"formula": "DyH2", "space_group": "Fm-3m", "lattice_lengths_A": [5.168, 5.168, 5.168], "face": "(111)", "cells_in_the_ending": 1, "outer_planes_before_relaxing": "H, Dy at 0.7 Å, H at 1.5 Å, H at 3.0 Å", "on_the_relaxed_bare_face": "each element's outermost atom lies at a depth of 0.0 Å for H and 0.9 Å for Dy", "bare_work_function_eV": 2.95}, "film": {"formula": "Ba2Nb5O9", "space_group": "P4/mmm", "lattice_lengths_A": [4.168, 4.168, 12.203], "face": "(001)", "cells_in_the_ending": 1, "outer_planes_before_relaxing": "NbO₂, Nb₂O at 2.1 Å", "on_the_relaxed_bare_face": "each element's outermost atom lies at a depth of 0.0 Å for O, 0.1 Å for Nb and 6.1 Å for Ba", "note": "The lattice lengths are the unstrained crystal's, and the bare levels the strained film's.", "bare_work_function_eV": 3.04}, "fit": "8 cells of Ba₂Nb₅O₉(001) on 12 of DyH₂(111), with [1-20] along [2-31], in 138.8 Å² and 272 atoms; the film is strained by +4.7% and −4.6% in the plane and +0.3% along its normal", "values": {"work_of_separation_J_per_m2": 1.35, "shortest_distance_across_A": 1.94, "contact_potential_eV": 0.09}, "standard_errors": {}, "definitions": {"work_of_separation_J_per_m2": "The energy to part the interface into two relaxed slabs, with the film still strained.", "shortest_distance_across_A": "The shortest distance between an atom of the substrate and one of the film.", "contact_potential_eV": "The film's work function less the substrate's, on the bare faces that join."}, "search": ["the learned potential PET-MAD, with D3's dispersion, relaxed 32 placings of 2 pairs of endings, and has a work of separation of 1.43 J/m² for this one", "DyH₂ ends, before relaxing and in one cell of its face, in H, Dy at 0.7 Å, H at 1.5 Å, H at 3.0 Å", "Ba₂Nb₅O₉ ends, before relaxing and in one cell of its face, in NbO₂, Nb₂O at 2.1 Å", "the potential has no spin, and was given Y in place of Dy"], "other_endings": ["in the same DFT with Ba₂Nb₅O₉ ending in BaO, NbO₂ at 2.1 Å, which ranks 0.76 J/m² behind: contact potential −0.91 eV and work of separation 0.59 J/m², with a bare work function of 2.04 eV for Ba₂Nb₅O₉ and Ba–H nearest across (its joined cell's furthest atom, of H, moved 0.25 Å)"], "bonding": "shortest distance across 1.94 Å (Nb–H, the film's atom first); contacts within 1.17 times their covalent radii and 0.7 Å of both atoms' shortest: Nb–H 5.0 per nm² at 1.94–2.16 Å, O–Dy 12.2 per nm² at 2.27–2.90 Å, Nb–Dy 0.7 per nm² at 2.90 Å", "structure": {"cell_A": [[-1.827, 9.495, 0.0], [-14.618, 0.0, 0.0], [0.0, 0.0, 35.84]], "symbols": "H Dy H H Dy H H Dy H H Dy H H Dy H H Dy H H Dy H H Dy H H Dy H H Dy H H Dy H H Dy H H Dy H H Dy H H Dy H H Dy H H Dy H H Dy H H Dy H H Dy H H Dy H H Dy H H Dy H H Dy H H Dy H H Dy H H Dy H H Dy H H Dy H H Dy H H Dy H H Dy H H Dy H H Dy H H Dy H H Dy H H Dy H H Dy H H Dy H H Dy H H Dy H H Dy H H Dy H H Dy H H Dy H H Dy H H Dy H H Dy H Ba O Nb O O O Ba O O Nb Nb Nb O Nb O O Ba O Nb O O O Ba O O Nb Nb Nb O Nb O O Ba O Nb O O O Ba O O Nb Nb Nb O Nb O O Ba O Nb O O O Ba O O Nb Nb Nb O Nb O O Ba O Nb O O O Ba O O Nb Nb Nb O Nb O O Ba O Nb O O O Ba O O Nb Nb Nb O Nb O O Ba O Nb O O O Ba O O Nb Nb Nb O Nb O O Ba O Nb O O O Ba O O Nb Nb Nb O Nb O O", "substrate_atoms": 144, "positions_from_the_learned_potential_A": [[-10.97, 2.11, 6.61], [-12.8, 9.49, 7.54], [-9.15, 1.05, 8.22], [-12.8, 9.49, 9.73], [-9.14, 1.05, 10.51], [-10.97, 2.11, 11.26], [-9.16, 1.11, 12.76], [-10.98, 2.14, 13.54], [-10.97, 0.02, 14.33], [-10.97, 2.23, 15.84], [-10.8, 0.11, 16.54], [-9.0, 1.42, 17.12], [-12.8, 5.28, 6.61], [-12.8, 3.16, 7.54], [-10.98, 4.22, 8.22], [-12.8, 3.16, 9.73], [-10.97, 4.22, 10.51], [-12.8, 5.27, 11.26], [-10.99, 4.24, 12.77], [-12.82, 5.27, 13.56], [-12.82, 3.18, 14.4], [-12.88, 5.32, 15.93], [-12.83, 3.18, 16.66], [-11.07, 4.54, 17.04], [-14.62, 8.44, 6.61], [-14.63, 6.33, 7.54], [-12.8, 7.38, 8.22], [-14.63, 6.33, 9.73], [-12.8, 7.38, 10.51], [-14.63, 8.44, 11.26], [-12.8, 7.4, 12.79], [-14.62, 8.41, 13.57], [-14.62, 6.32, 14.23], [-14.63, 8.37, 15.94], [-14.26, 6.54, 17.63], [-12.68, 7.51, 16.52], [-7.32, 2.11, 6.61], [-9.14, 9.49, 7.54], [-5.49, 1.05, 8.22], [-9.14, 9.49, 9.73], [-5.49, 1.05, 10.51], [-7.32, 2.11, 11.26], [-5.5, 1.07, 12.75], [-7.32, 2.15, 13.47], [-7.29, 0.07, 14.22], [-7.34, 2.25, 15.69], [-7.29, 0.19, 16.45], [-5.43, 1.02, 16.86], [-9.14, 5.28, 6.61], [-9.14, 3.16, 7.54], [-7.32, 4.22, 8.22], [-9.14, 3.16, 9.73], [-7.32, 4.22, 10.51], [-9.14, 5.27, 11.26], [-7.33, 4.24, 12.74], [-9.15, 5.32, 13.45], [-9.15, 3.24, 14.25], [-9.1, 5.46, 15.66], [-9.18, 3.45, 16.45], [-7.23, 4.27, 16.85], [-10.97, 8.44, 6.61], [-10.97, 6.33, 7.54], [-9.15, 7.38, 8.22], [-10.97, 6.33, 9.73], [-9.14, 7.38, 10.51], [-10.97, 8.44, 11.26], [-9.15, 7.42, 12.74], [-10.96, 8.5, 13.46], [-11.0, 6.39, 14.2], [-10.85, 8.65, 15.7], [-10.82, 6.6, 16.35], [-8.85, 7.65, 17.13], [-3.66, 2.11, 6.61], [-5.49, 9.49, 7.54], [-1.84, 1.05, 8.22], [-5.49, 9.49, 9.73], [-1.83, 1.05, 10.51], [-3.66, 2.11, 11.26], [-1.8, 1.03, 12.78], [-3.65, 2.08, 13.47], [-5.47, 9.46, 14.25], [-3.67, 2.0, 15.67], [-5.52, 9.33, 16.47], [-1.9, 0.92, 16.83], [-5.49, 5.28, 6.61], [-5.49, 3.16, 7.54], [-3.67, 4.22, 8.22], [-5.49, 3.16, 9.73], [-3.66, 4.22, 10.51], [-5.49, 5.27, 11.26], [-3.64, 4.2, 12.76], [-5.48, 5.25, 13.45], [-5.47, 3.14, 14.26], [-5.53, 5.17, 15.63], [-5.42, 3.06, 16.54], [-3.63, 4.1, 16.93], [-7.32, 8.44, 6.61], [-7.32, 6.33, 7.54], [-5.49, 7.38, 8.22], [-7.32, 6.33, 9.73], [-5.49, 7.38, 10.51], [-7.32, 8.44, 11.26], [-5.47, 7.38, 12.75], [-7.31, 8.44, 13.46], [-7.29, 6.33, 14.21], [-7.35, 8.45, 15.65], [-7.23, 6.33, 16.47], [-5.45, 7.31, 17.0], [-14.62, 2.11, 6.61], [-1.83, 9.49, 7.54], [-12.8, 1.05, 8.22], [-1.84, 9.49, 9.73], [-12.8, 1.05, 10.51], [-14.63, 2.11, 11.26], [-12.78, 1.03, 12.8], [-14.59, 2.06, 13.56], [-1.82, 9.44, 14.4], [-14.56, 2.01, 15.87], [-1.87, 9.34, 16.68], [-12.7, 0.85, 17.15], [-1.83, 5.28, 6.61], [-1.83, 3.16, 7.54], [-14.63, 4.22, 8.22], [-1.84, 3.16, 9.73], [-14.62, 4.22, 10.51], [-1.84, 5.27, 11.26], [-14.6, 4.18, 12.79], [-1.8, 5.24, 13.53], [-1.81, 3.1, 14.27], [-1.88, 5.15, 15.74], [-1.89, 3.01, 16.49], [-14.73, 4.09, 17.24], [-3.66, 8.44, 6.61], [-3.66, 6.33, 7.54], [-1.84, 7.38, 8.22], [-3.66, 6.33, 9.73], [-1.83, 7.38, 10.51], [-3.66, 8.44, 11.26], [-1.81, 7.37, 12.79], [-3.63, 8.41, 13.5], [-3.65, 6.28, 14.23], [-3.63, 8.31, 15.75], [-3.77, 6.12, 16.44], [-2.02, 7.17, 17.18], [-5.46, 7.64, 29.11], [-8.33, 8.23, 29.23], [-8.32, 8.23, 27.25], [-6.73, 9.42, 27.26], [-7.06, 6.45, 27.28], [-8.32, 8.23, 25.27], [-5.46, 7.65, 25.13], [-6.72, 9.41, 23.22], [-7.06, 6.44, 23.2], [-8.31, 8.2, 23.09], [-6.71, 9.41, 21.06], [-7.07, 6.42, 21.08], [-5.48, 7.64, 21.11], [-8.31, 8.07, 19.03], [-6.66, 9.3, 18.98], [-7.12, 6.32, 18.93], [-6.15, 1.71, 29.11], [-9.01, 2.3, 29.23], [-9.01, 2.3, 27.25], [-7.41, 3.49, 27.26], [-7.75, 0.52, 27.28], [-9.01, 2.3, 25.27], [-6.15, 1.71, 25.13], [-7.39, 3.46, 23.28], [-7.75, 0.48, 23.21], [-8.97, 2.26, 23.12], [-7.37, 3.42, 21.13], [-7.71, 0.4, 21.11], [-6.13, 1.65, 21.17], [-8.79, 1.96, 19.06], [-7.29, 3.3, 19.07], [-7.62, 0.29, 18.94], [-8.66, 5.27, 29.11], [-11.52, 5.86, 29.23], [-11.52, 5.86, 27.25], [-9.92, 7.05, 27.26], [-10.26, 4.08, 27.28], [-11.52, 5.86, 25.27], [-8.66, 5.27, 25.13], [-9.92, 7.05, 23.21], [-10.26, 4.07, 23.26], [-11.53, 5.88, 23.11], [-10.0, 6.93, 21.06], [-10.19, 3.99, 21.18], [-8.63, 5.2, 21.17], [-11.12, 5.24, 18.94], [-10.07, 6.9, 18.97], [-9.95, 3.7, 19.02], [-11.17, 8.83, 29.11], [-14.04, 9.42, 29.23], [-14.03, 9.42, 27.25], [-10.61, 1.11, 27.26], [-12.78, 7.64, 27.28], [-14.03, 9.42, 25.27], [-11.17, 8.83, 25.13], [-10.6, 1.1, 23.25], [-12.77, 7.65, 23.2], [-14.02, 9.42, 23.1], [-10.6, 1.09, 21.11], [-12.9, 7.8, 21.02], [-11.17, 8.77, 21.06], [-12.4, 0.26, 19.11], [-10.57, 1.02, 18.98], [-13.19, 7.86, 18.99], [-11.86, 2.9, 29.11], [-14.72, 3.48, 29.23], [-14.72, 3.49, 27.25], [-13.12, 4.67, 27.26], [-13.46, 1.71, 27.28], [-14.72, 3.48, 25.27], [-11.86, 2.9, 25.13], [-13.14, 4.71, 23.23], [-13.47, 1.73, 23.25], [-14.73, 3.53, 23.1], [-13.02, 4.79, 21.1], [-13.48, 1.8, 21.16], [-11.84, 2.89, 21.19], [-14.76, 3.68, 19.16], [-13.1, 4.9, 18.93], [-13.48, 2.05, 19.04], [-14.37, 6.46, 29.11], [-2.62, 7.04, 29.23], [-2.61, 7.05, 27.25], [-15.63, 8.23, 27.26], [-1.35, 5.27, 27.28], [-2.61, 7.05, 25.27], [-14.37, 6.46, 25.13], [-15.66, 8.27, 23.25], [-1.37, 5.3, 23.25], [-2.64, 7.08, 23.11], [-15.69, 8.33, 21.12], [-1.37, 5.34, 21.15], [-14.39, 6.52, 21.19], [-2.64, 7.18, 19.1], [-15.78, 8.53, 18.95], [-1.22, 5.55, 19.05], [-0.44, 0.52, 29.11], [-3.3, 1.11, 29.23], [-3.3, 1.11, 27.25], [-1.7, 2.3, 27.26], [-3.87, 8.83, 27.28], [-3.3, 1.11, 25.27], [-0.44, 0.52, 25.13], [-1.71, 2.33, 23.23], [-3.88, 8.85, 23.22], [-3.31, 1.12, 23.11], [-1.75, 2.36, 21.1], [-3.91, 8.89, 21.07], [-0.49, 0.61, 21.14], [-3.33, 1.22, 19.09], [-1.76, 2.51, 18.95], [-3.87, 8.95, 18.99], [-2.95, 4.08, 29.11], [-5.81, 4.67, 29.23], [-5.81, 4.67, 27.25], [-4.21, 5.86, 27.26], [-4.55, 2.89, 27.28], [-5.81, 4.67, 25.27], [-2.95, 4.09, 25.13], [-4.22, 5.88, 23.21], [-4.55, 2.9, 23.22], [-5.81, 4.67, 23.11], [-4.22, 5.89, 21.07], [-4.55, 2.87, 21.08], [-2.98, 4.13, 21.11], [-5.82, 4.69, 19.1], [-4.19, 5.89, 18.95], [-4.62, 2.89, 18.98]], "relaxed_positions_A": [[-10.97, 2.11, 6.61], [-12.8, 9.49, 7.54], [-9.15, 1.05, 8.22], [-12.8, 9.49, 9.73], [-9.14, 1.05, 10.51], [-10.97, 2.11, 11.26], [-9.14, 1.09, 12.72], [-10.96, 2.1, 13.53], [-10.95, -0.02, 14.33], [-10.92, 2.19, 15.84], [-10.81, 0.04, 16.55], [-9.0, 1.36, 17.04], [-12.8, 5.28, 6.61], [-12.8, 3.16, 7.54], [-10.98, 4.22, 8.22], [-12.8, 3.16, 9.73], [-10.97, 4.22, 10.51], [-12.8, 5.27, 11.26], [-10.97, 4.21, 12.74], [-12.79, 5.24, 13.54], [-12.8, 3.14, 14.36], [-12.92, 5.22, 15.88], [-12.81, 3.11, 16.56], [-11.04, 4.48, 17.0], [-14.62, 8.44, 6.61], [-14.63, 6.33, 7.54], [-12.8, 7.38, 8.22], [-14.63, 6.33, 9.73], [-12.8, 7.38, 10.51], [-14.63, 8.44, 11.26], [-12.77, 7.38, 12.78], [-14.62, 8.41, 13.54], [-14.58, 6.32, 14.26], [-14.61, 8.32, 15.93], [-14.32, 6.43, 17.31], [-12.66, 7.41, 16.23], [-7.32, 2.11, 6.61], [-9.14, 9.49, 7.54], [-5.49, 1.05, 8.22], [-9.14, 9.49, 9.73], [-5.49, 1.05, 10.51], [-7.32, 2.11, 11.26], [-5.48, 1.06, 12.73], [-7.31, 2.15, 13.45], [-7.28, 0.06, 14.18], [-7.3, 2.28, 15.68], [-7.26, 0.22, 16.37], [-5.38, 1.02, 16.86], [-9.14, 5.28, 6.61], [-9.14, 3.16, 7.54], [-7.32, 4.22, 8.22], [-9.14, 3.16, 9.73], [-7.32, 4.22, 10.51], [-9.14, 5.27, 11.26], [-7.33, 4.24, 12.71], [-9.14, 5.31, 13.45], [-9.13, 3.21, 14.22], [-9.05, 5.43, 15.68], [-9.1, 3.42, 16.38], [-6.99, 4.34, 17.06], [-10.97, 8.44, 6.61], [-10.97, 6.33, 7.54], [-9.15, 7.38, 8.22], [-10.97, 6.33, 9.73], [-9.14, 7.38, 10.51], [-10.97, 8.44, 11.26], [-9.13, 7.41, 12.71], [-10.93, 8.49, 13.45], [-10.99, 6.39, 14.21], [-10.82, 8.63, 15.75], [-10.72, 6.59, 16.37], [-8.76, 7.69, 17.06], [-3.66, 2.11, 6.61], [-5.49, 9.49, 7.54], [-1.84, 1.05, 8.22], [-5.49, 9.49, 9.73], [-1.83, 1.05, 10.51], [-3.66, 2.11, 11.26], [-1.8, 1.02, 12.74], [-3.64, 2.08, 13.44], [-5.46, 9.47, 14.23], [-3.62, 1.95, 15.63], [-5.49, 9.3, 16.49], [-1.86, 0.91, 16.77], [-5.49, 5.28, 6.61], [-5.49, 3.16, 7.54], [-3.67, 4.22, 8.22], [-5.49, 3.16, 9.73], [-3.66, 4.22, 10.51], [-5.49, 5.27, 11.26], [-3.61, 4.2, 12.72], [-5.47, 5.24, 13.43], [-5.45, 3.13, 14.18], [-5.52, 5.16, 15.59], [-5.32, 3.05, 16.42], [-3.58, 4.08, 16.99], [-7.32, 8.44, 6.61], [-7.32, 6.33, 7.54], [-5.49, 7.38, 8.22], [-7.32, 6.33, 9.73], [-5.49, 7.38, 10.51], [-7.32, 8.44, 11.26], [-5.47, 7.37, 12.72], [-7.3, 8.43, 13.45], [-7.28, 6.33, 14.15], [-7.32, 8.47, 15.63], [-7.19, 6.35, 16.37], [-5.43, 7.26, 17.01], [-14.62, 2.11, 6.61], [-1.83, 9.49, 7.54], [-12.8, 1.05, 8.22], [-1.84, 9.49, 9.73], [-12.8, 1.05, 10.51], [-14.63, 2.11, 11.26], [-12.76, 1.02, 12.75], [-14.58, 2.05, 13.5], [-1.83, 9.41, 14.33], [-14.57, 1.98, 15.81], [-1.87, 9.32, 16.56], [-12.73, 0.79, 17.09], [-1.83, 5.28, 6.61], [-1.83, 3.16, 7.54], [-14.63, 4.22, 8.22], [-1.84, 3.16, 9.73], [-14.62, 4.22, 10.51], [-1.84, 5.27, 11.26], [-14.59, 4.17, 12.77], [-1.78, 5.24, 13.54], [-1.78, 3.09, 14.22], [-1.79, 5.17, 15.77], [-1.89, 2.96, 16.44], [-14.73, 4.01, 17.17], [-3.66, 8.44, 6.61], [-3.66, 6.33, 7.54], [-1.84, 7.38, 8.22], [-3.66, 6.33, 9.73], [-1.83, 7.38, 10.51], [-3.66, 8.44, 11.26], [-1.8, 7.35, 12.76], [-3.65, 8.4, 13.48], [-3.63, 6.28, 14.19], [-3.64, 8.27, 15.69], [-3.76, 6.08, 16.39], [-2.09, 7.2, 17.11], [-5.54, 7.68, 28.97], [-8.41, 8.27, 29.09], [-8.4, 8.27, 27.12], [-6.81, 9.46, 27.12], [-7.14, 6.49, 27.14], [-8.4, 8.27, 25.13], [-5.54, 7.68, 24.99], [-6.8, 9.44, 23.1], [-7.14, 6.46, 23.08], [-8.39, 8.22, 22.96], [-6.8, 9.43, 20.96], [-7.14, 6.44, 20.96], [-5.55, 7.66, 21.0], [-8.39, 8.05, 18.96], [-6.73, 9.32, 18.9], [-7.23, 6.35, 18.82], [-6.23, 1.75, 28.97], [-9.09, 2.33, 29.09], [-9.09, 2.34, 27.12], [-7.49, 3.53, 27.12], [-7.83, 0.56, 27.14], [-9.09, 2.34, 25.13], [-6.23, 1.75, 24.99], [-7.47, 3.49, 23.18], [-7.84, 0.5, 23.09], [-9.06, 2.28, 23.01], [-7.46, 3.45, 21.06], [-7.81, 0.48, 21.01], [-6.21, 1.68, 21.05], [-8.85, 1.92, 18.93], [-7.49, 3.37, 19.04], [-7.65, 0.31, 18.85], [-8.74, 5.31, 28.97], [-11.6, 5.89, 29.09], [-11.6, 5.9, 27.12], [-10.0, 7.09, 27.12], [-10.34, 4.12, 27.14], [-11.6, 5.9, 25.13], [-8.74, 5.31, 24.99], [-10.0, 7.08, 23.05], [-10.34, 4.12, 23.17], [-11.63, 5.95, 22.99], [-10.1, 6.93, 20.88], [-10.3, 4.07, 21.13], [-8.69, 5.22, 21.07], [-11.19, 5.23, 18.83], [-10.21, 6.99, 18.78], [-10.06, 3.68, 18.99], [-11.25, 8.87, 28.97], [-14.12, 9.46, 29.09], [-14.11, 9.46, 27.12], [-10.69, 1.15, 27.12], [-12.85, 7.68, 27.14], [-14.11, 9.46, 25.13], [-11.25, 8.87, 24.99], [-10.68, 1.15, 23.09], [-12.86, 7.7, 23.04], [-14.1, 9.45, 22.96], [-10.68, 1.13, 20.95], [-12.97, 7.84, 20.86], [-11.26, 8.8, 20.9], [-12.48, 0.27, 19.0], [-10.65, 1.06, 18.81], [-13.29, 7.9, 18.71], [-11.94, 2.93, 28.97], [-14.8, 3.52, 29.09], [-14.8, 3.53, 27.12], [-13.2, 4.71, 27.12], [-13.54, 1.75, 27.14], [-14.8, 3.52, 25.13], [-11.94, 2.94, 24.99], [-13.2, 4.75, 23.08], [-13.54, 1.78, 23.1], [-14.8, 3.58, 22.96], [-13.08, 4.84, 20.94], [-13.58, 1.86, 21.02], [-11.91, 2.92, 21.07], [-14.82, 3.7, 19.08], [-13.18, 4.95, 18.77], [-13.5, 2.09, 18.89], [-14.45, 6.49, 28.97], [-2.7, 7.08, 29.09], [-2.69, 7.09, 27.12], [-15.71, 8.27, 27.12], [-1.43, 5.31, 27.14], [-2.69, 7.08, 25.13], [-14.45, 6.5, 24.99], [-15.74, 8.33, 23.08], [-1.42, 5.36, 23.09], [-2.72, 7.13, 22.97], [-15.76, 8.38, 20.96], [-1.47, 5.42, 20.99], [-14.47, 6.58, 21.0], [-2.72, 7.18, 18.99], [-15.9, 8.59, 18.82], [-1.27, 5.58, 18.89], [-0.52, 0.56, 28.97], [-3.38, 1.15, 29.09], [-3.38, 1.15, 27.12], [-1.78, 2.34, 27.12], [-3.95, 8.87, 27.14], [-3.38, 1.15, 25.13], [-0.52, 0.56, 24.99], [-1.79, 2.38, 23.08], [-3.96, 8.89, 23.09], [-3.39, 1.15, 22.97], [-1.8, 2.41, 20.96], [-3.96, 8.88, 20.93], [-0.56, 0.65, 21.0], [-3.45, 1.28, 18.98], [-1.83, 2.53, 18.84], [-4.01, 8.95, 18.87], [-3.03, 4.12, 28.97], [-5.89, 4.71, 29.09], [-5.89, 4.71, 27.12], [-4.29, 5.9, 27.12], [-4.63, 2.93, 27.14], [-5.89, 4.71, 25.13], [-3.03, 4.12, 24.99], [-4.29, 5.91, 23.08], [-4.62, 2.93, 23.1], [-5.88, 4.7, 22.99], [-4.3, 5.92, 20.94], [-4.65, 2.95, 20.98], [-3.05, 4.17, 20.98], [-5.97, 4.68, 18.93], [-4.26, 5.86, 18.84], [-4.77, 2.9, 18.87]], "largest_force_eV_per_A": 0.521}, "notes_on_the_results": {"warnings": ["Relaxation hadn't settled in the joined cell (0.52 eV/Å)."]}, "run_times": ["structure search with the learned potential PET-MAD and D3 (272 atoms): 535 s on 16 vCPUs (Intel Xeon).", "r²SCAN+rVV10 relaxation of a slab in our DFT code, 5 runs (128 to 272 atoms): 457 to 7,720 s each on 16 vCPUs (AMD EPYC).", "r²SCAN+rVV10 single point of a slab in our DFT code, 3 runs (128 to 272 atoms): 283 to 4,073 s each on 16 vCPUs (AMD EPYC).", "r²SCAN+rVV10 relaxation of a slab in our DFT code, 2 runs (144 to 272 atoms): 181 to 833 s each on 16 vCPUs (AMD EPYC, Intel Xeon).", "r²SCAN+rVV10 single point of a slab in our DFT code, 2 runs (144 to 272 atoms): 105 to 349 s each on 16 vCPUs (AMD EPYC)."]}